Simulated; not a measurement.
{"formula": "ScTi4N6", "space_group": "Cmcm", "property": "electric field gradients and quadrupole couplings", "method": {"name": "r²SCAN", "program": "dft", "known_error": "In our tests on 74 crystals, 83 quadrupole couplings of various elements lay typically 10% from the measured ones, and within 25% four times in five, though small ones can be far off."}, "notes": ["The gradients are for atoms at rest. Vzz is the tensor's principal value of largest size. A coupling is the size of eQVzz/h, for the isotope's tabulated quadrupole moment Q (Stone, IAEA, INDC(NDS)-0833, 2021). A site's number counts its element's sites in the structure's order."], "structure": {"cell": {"a": 2.95, "b": 9.86, "c": 15.242}, "sites": [["Sc", "4c", 0, 0.147, 0.25], ["Ti", "8f", 0, 0.109, 0.6373], ["Ti", "8f", 0, 0.3705, 0.55], ["N", "4a", 0, 0, 0], ["N", "4c", 0, 0.8091, 0.25], ["N", "8f", 0, 0.2685, 0.0832], ["N", "8f", 0, 0.465, 0.6605]], "relaxed_in": "r²SCAN", "starting_structure": "a calculated one from the Alexandria database"}, "values": {"sites": {"Sc": {"Vzz_1e21_V_per_m2": 4.87, "asymmetry": 0.57, "Vzz_axis": "along c", "isotope": "45Sc", "quadrupole_coupling_size_MHz": 25.9, "highest_NQR_line_MHz": 5.36}, "Ti1": {"Vzz_1e21_V_per_m2": 2.15, "asymmetry": 0.17, "isotope": "49Ti", "quadrupole_coupling_size_MHz": 12.9, "highest_NQR_line_MHz": 2.75}, "Ti2": {"Vzz_1e21_V_per_m2": 1.38, "asymmetry": 0.07, "isotope": "49Ti", "quadrupole_coupling_size_MHz": 8.21, "highest_NQR_line_MHz": 1.76}, "N1": {"Vzz_1e21_V_per_m2": 1.05, "asymmetry": 0.08, "isotope": "14N", "quadrupole_coupling_size_MHz": 0.519, "highest_NQR_line_MHz": 0.4}, "N2": {"Vzz_1e21_V_per_m2": -1.44, "asymmetry": 0.35, "isotope": "14N", "quadrupole_coupling_size_MHz": 0.71, "highest_NQR_line_MHz": 0.595}, "N3": {"Vzz_1e21_V_per_m2": 0.77, "asymmetry": 0.67, "isotope": "14N", "quadrupole_coupling_size_MHz": 0.378, "highest_NQR_line_MHz": 0.347}, "N4": {"Vzz_1e21_V_per_m2": -1.99, "asymmetry": 0.05, "isotope": "14N", "quadrupole_coupling_size_MHz": 0.985, "highest_NQR_line_MHz": 0.751}}}, "ground_state": {"method": "r²SCAN", "program": "dft", "energy_above_hull_meV_per_atom": 5, "magnetic_order": "none"}, "notes_on_the_results": {"notes": ["At Ti1, Ti2, N1, N2, N3 and N4, a coarser mesh of k-points may change the gradient by up to a quarter, or by 0.04 × 10²¹ V/m² where it is small."]}, "run_times": {"this_property": ["r²SCAN single point with electric field gradients, 2 runs (22 atoms): 16 s (480 k-points) and 34 s (900 k-points) on 16 vCPUs (AMD EPYC)."]}}